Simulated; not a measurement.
{"material": "amorphous SiO₂/largely crystalline HfO₂ with an oxide layer of 50% Cs and 50% Tl", "family": "dipole layers between amorphous silica and largely crystalline hafnia", "design": {"dopant": "Tl", "codopant": "Cs", "share": 50}, "added_cations_1e14_per_cm2": {"Cs": 3.63, "Tl": 3.63}, "method": "Learned potentials made this structure. NEP89 quenched the two films, and PET-MAD relaxed them, and then, with every mass set to 25 u, melted the middle of the stack at 5000 K, held it at 3200 K for 4.5 ps, cooled it to 1400 K in 9 ps and then to 100 K, and relaxed it. r²SCAN at 500 eV (PAW, Γ point, dipole correction) then relaxed it for up to 12 steps, towards 0.12 eV/Å. Atoms tagged 0 stayed where the potentials put them, and those tagged 2 moved as one body. The undoped stacks' and crystalline oxides' values were calculated beforehand in the DFT code, with the same PAW files. A threshold shift is the vacuum step of a blank, which is the same stack with a layer of HfO₂, less this stack's.", "check_against_measurements": "This method missed its check: for six elements, differences between mean shifts were 0.32 V off, where 0.25 was allowed and predicting no change gives 0.44. That supports a large change's direction, and not its size. The other quantities are unchecked. No measured shift was compared for Cs. No measured shift was compared for Tl.", "limits": "There is no silicon channel, gate metal or fixed charge, and the layer was put at the interface by hand. The potentials have no explicit long-range electrostatics. PET-MAD's energies favour large dipoles more than r²SCAN's do, so it probably exaggerates differences between layers. The slab's free faces can set its gap. The melt's height is fixed by an assumed volume for each oxide, which the added thickness mostly repeats.", "note": "This is one small glass. Its step scatters from glass to glass by 0.6 to 1.2 V, depending on the layer, so only the mean of many is a prediction. A state's shares are as the DFT code divides it among the atoms, and another division would give other shares.", "zero_of_the_shifts": "The blank only adds HfO₂ to HfO₂, which should shift nothing, yet its vacuum step lies 0.26 ± 0.05 V from that of the stack with no layer, for an unknown cause. So the zero of these shifts is unsure by about that much, and those from the blank were mostly more negative than the measured ones.", "threshold_shift_of_all_cells_V": {"mean": -1.722, "standard_error": 0.103, "cells": 122, "mean_from_the_stack_with_no_layer": -1.457}, "left_out_of_the_mean_because": "the gap was under 0.2 eV", "r2SCAN": {"vacuum_step_hafnia_less_silica_eV": 0.487, "slab_gap_eV": 0.033, "highest_filled_state_shares": {"Si": 0.22, "O": 0.46, "Hf": 0.03, "Tl": 0.29, "Cs": 0.01}, "lowest_empty_state_shares": {"Si": 0.43, "O": 0.4, "Hf": 0.01, "Tl": 0.16, "Cs": 0.0}, "threshold_shift_V": -2.282, "largest_force_left_eV_per_angstrom": 0.225, "dopants": {"Cs": {"effective_coordination_number": 7.95, "oxygen_bond_angstrom": 3.183, "share_of_its_oxygens_on_Si": 0.63, "share_of_its_oxygens_on_Hf": 0.37}, "Tl": {"effective_coordination_number": 2.3, "oxygen_bond_angstrom": 2.392, "share_of_its_oxygens_on_Si": 0.25, "share_of_its_oxygens_on_Hf": 0.75}}, "Si_O_Si_bridges": 46, "oxygens_on_one_Si": 3, "O_O_bonds": 0}, "structure_from_the_learned_potentials": {"cell_angstrom": [10.5, 10.5, 30.0], "elements": "Si O O Si O O Si O O O O O O O O O O O Si Si O Si O O O O Si Si O O Si O O Si Si O Si O Si Si O O O O Si Si O O O O O O O Si Si O O O Si Si Si O O Si O O O Si O O O Si O O O O Hf O O O O Hf O O O O Hf O O O O O O Hf O Hf O O Hf O O O O Hf Hf Hf Hf Hf O Hf Hf Hf Hf O Hf Hf Hf O Hf O O O O Hf O Hf O O O O O O O O O O Hf O O Hf O Hf O O Tl Cs Cs Tl Cs Tl O O O Cs Tl O", "tags": "001001101000110110010000100110111011001001111000011011011100100101110101111211211112112222121222212212221121211121221122111221112212122211222112111111111111", "positions_angstrom": [[9.808, 4.388, 6.12], [6.827, 3.411, 7.914], [9.605, 6.805, 12.174], [0.954, 9.727, 6.568], [6.502, 7.398, 5.572], [5.014, 6.689, 9.877], [3.07, 4.5, 9.323], [2.878, 5.903, 8.476], [8.62, 7.656, 9.844], [0.759, 0.532, 5.582], [5.803, 4.938, 6.124], [9.678, 7.114, 7.576], [5.131, 5.55, 12.415], [4.342, 0.8, 11.59], [9.866, 4.404, 7.735], [3.089, 8.313, 9.426], [9.665, 1.25, 12.008], [4.779, 7.23, 7.409], [6.358, 0.833, 6.556], [8.579, 0.386, 11.324], [8.28, 4.0, 5.726], [10.03, 7.358, 6.012], [0.396, 3.266, 5.627], [7.738, 0.859, 7.454], [6.377, 4.66, 10.254], [0.888, 8.255, 5.886], [6.811, 3.658, 6.318], [8.47, 7.715, 11.455], [2.078, 9.967, 11.154], [4.859, 0.7, 7.272], [0.285, 4.598, 8.97], [3.954, 8.235, 12.014], [5.347, 3.015, 12.327], [3.263, 0.778, 7.706], [5.859, 3.528, 9.192], [3.398, 4.551, 10.887], [3.914, 7.117, 8.752], [10.159, 9.804, 7.59], [5.697, 1.696, 11.47], [6.037, 6.415, 6.767], [4.265, 3.652, 8.733], [0.893, 4.676, 12.215], [5.926, 2.101, 9.916], [1.611, 3.772, 9.08], [5.889, 6.024, 11.059], [0.844, 1.93, 6.432], [7.196, 6.24, 7.926], [6.655, 10.052, 5.574], [10.175, 5.834, 5.446], [2.079, 2.187, 11.569], [1.532, 7.249, 11.317], [2.39, 1.992, 6.995], [8.502, 9.277, 11.814], [2.837, 0.893, 10.921], [7.415, 8.677, 5.969], [7.02, 7.01, 11.656], [10.372, 5.602, 10.069], [3.135, 1.009, 9.307], [9.21, 0.554, 8.101], [8.287, 7.394, 8.344], [1.642, 3.284, 12.809], [6.299, 2.237, 5.711], [8.869, 8.301, 5.324], [2.719, 8.414, 11.103], [10.222, 1.77, 7.632], [3.108, 3.896, 13.344], [7.027, 0.855, 11.8], [4.24, 4.214, 12.271], [7.6, 8.695, 7.611], [8.806, 0.357, 9.668], [2.43, 9.941, 7.236], [0.452, 6.093, 11.593], [9.545, 7.851, 20.429], [0.914, 2.577, 13.988], [6.252, 5.472, 21.064], [6.212, 9.029, 24.664], [6.186, 4.214, 18.777], [9.865, 8.503, 17.337], [2.714, 9.032, 24.666], [9.896, 2.608, 20.515], [6.23, 0.358, 20.945], [9.88, 9.356, 19.122], [9.754, 5.36, 21.016], [4.459, 6.626, 22.662], [7.995, 5.379, 18.901], [2.581, 7.583, 16.963], [4.457, 2.629, 24.238], [9.71, 6.59, 24.623], [0.961, 9.351, 22.853], [2.711, 3.777, 24.676], [2.493, 2.583, 20.017], [6.208, 1.336, 24.609], [4.794, 5.676, 18.757], [2.711, 10.466, 23.133], [0.953, 1.381, 22.653], [6.213, 10.467, 23.136], [4.457, 1.376, 22.652], [9.683, 0.084, 21.022], [9.712, 10.471, 23.139], [9.712, 9.034, 24.671], [6.595, 7.873, 20.079], [4.462, 9.349, 22.847], [7.961, 1.38, 22.657], [4.462, 7.883, 24.243], [1.042, 1.377, 20.525], [8.082, 1.289, 20.484], [0.958, 2.629, 24.243], [9.563, 4.036, 19.125], [6.206, 3.777, 24.666], [0.878, 6.691, 20.478], [5.936, 9.538, 19.152], [7.971, 6.554, 20.563], [7.964, 7.883, 24.243], [10.054, 3.313, 17.42], [6.209, 5.217, 23.142], [2.709, 5.218, 23.148], [4.585, 6.651, 20.426], [4.445, 0.442, 18.911], [0.961, 7.885, 24.248], [9.709, 1.338, 24.614], [5.927, 3.483, 17.03], [2.632, 0.191, 21.101], [0.497, 5.954, 15.654], [9.711, 5.22, 23.149], [7.964, 6.629, 22.661], [0.715, 7.033, 17.2], [0.6, 0.406, 18.848], [7.815, 2.776, 19.146], [7.962, 4.103, 22.856], [7.965, 9.352, 22.85], [2.707, 5.895, 20.92], [2.711, 6.59, 24.619], [4.155, 8.479, 19.816], [2.707, 1.335, 24.604], [0.96, 4.104, 22.861], [6.214, 6.587, 24.614], [3.175, 9.18, 18.02], [5.322, 3.056, 20.087], [4.456, 4.1, 22.851], [7.959, 2.631, 24.243], [9.708, 3.78, 24.675], [4.184, 1.557, 20.501], [7.958, 10.314, 18.998], [0.957, 6.632, 22.665], [9.545, 4.32, 15.121], [4.615, 1.222, 15.484], [5.851, 9.51, 9.788], [7.861, 2.027, 16.681], [4.552, 7.322, 14.908], [0.501, 0.114, 13.527], [1.309, 8.246, 19.245], [5.14, 9.022, 17.397], [0.514, 5.657, 18.748], [2.718, 3.962, 17.369], [0.411, 0.823, 16.496], [2.532, 0.009, 16.779]]}, "structure_after_r2SCAN": {"cell_angstrom": [10.5, 10.5, 30.0], "elements": "Si O O Si O O Si O O O O O O O O O O O Si Si O Si O O O O Si Si O O Si O O Si Si O Si O Si Si O O O O Si Si O O O O O O O Si Si O O O Si Si Si O O Si O O O Si O O O Si O O O O Hf O O O O Hf O O O O Hf O O O O O O Hf O Hf O O Hf O O O O Hf Hf Hf Hf Hf O Hf Hf Hf Hf O Hf Hf Hf O Hf O O O O Hf O Hf O O O O O O O O O O Hf O O Hf O Hf O O Tl Cs Cs Tl Cs Tl O O O Cs Tl O", "tags": "001001101000110110010000100110111011001001111000011011011100100101110101111211211112112222121222212212221121211121221122111221112212122211222112111111111111", "positions_angstrom": [[9.808, 4.388, 6.12], [6.827, 3.411, 7.914], [9.64, 6.813, 12.114], [0.954, 9.727, 6.568], [6.502, 7.398, 5.572], [5.028, 6.706, 9.874], [3.004, 4.477, 9.277], [2.878, 5.903, 8.476], [8.604, 7.685, 9.837], [0.759, 0.532, 5.582], [5.803, 4.938, 6.124], [9.678, 7.114, 7.576], [5.078, 5.564, 12.406], [4.341, 0.8, 11.571], [9.866, 4.404, 7.735], [3.102, 8.326, 9.424], [9.69, 1.178, 12.046], [4.779, 7.23, 7.409], [6.358, 0.833, 6.556], [8.574, 0.373, 11.335], [8.28, 4.0, 5.726], [10.03, 7.358, 6.012], [0.396, 3.266, 5.627], [7.738, 0.859, 7.454], [6.363, 4.659, 10.256], [0.888, 8.255, 5.886], [6.811, 3.658, 6.318], [8.468, 7.698, 11.448], [2.067, 9.961, 11.168], [4.859, 0.7, 7.272], [0.067, 4.226, 9.162], [4.004, 8.292, 11.981], [5.298, 3.031, 12.299], [3.263, 0.778, 7.706], [5.847, 3.536, 9.19], [3.355, 4.545, 10.855], [3.914, 7.117, 8.752], [10.159, 9.804, 7.59], [5.69, 1.713, 11.46], [6.037, 6.415, 6.767], [4.265, 3.652, 8.733], [0.848, 4.667, 12.216], [5.923, 2.099, 9.904], [1.598, 3.72, 9.026], [5.872, 6.019, 11.066], [0.844, 1.93, 6.432], [7.196, 6.24, 7.926], [6.655, 10.052, 5.574], [10.175, 5.834, 5.446], [2.068, 2.164, 11.595], [1.587, 7.238, 11.348], [2.39, 1.992, 6.995], [8.458, 9.266, 11.806], [2.824, 0.881, 10.923], [7.415, 8.677, 5.969], [7.034, 6.97, 11.651], [10.511, 5.612, 9.985], [3.123, 0.987, 9.307], [9.21, 0.554, 8.101], [8.287, 7.394, 8.344], [1.597, 3.287, 12.8], [6.299, 2.237, 5.711], [8.869, 8.301, 5.324], [2.737, 8.415, 11.101], [10.222, 1.77, 7.632], [3.06, 3.918, 13.326], [7.035, 0.894, 11.794], [4.187, 4.231, 12.239], [7.6, 8.695, 7.611], [8.816, 0.369, 9.672], [2.43, 9.941, 7.236], [0.472, 6.079, 11.503], [8.658, 7.994, 20.143], [0.893, 2.588, 14.006], [5.368, 5.594, 20.751], [5.319, 9.174, 24.38], [5.35, 4.371, 18.561], [8.959, 8.593, 17.072], [1.821, 9.176, 24.382], [9.024, 2.766, 20.241], [5.342, 0.478, 20.656], [8.965, 9.486, 18.835], [8.874, 5.5, 20.713], [3.566, 6.771, 22.377], [7.149, 5.52, 18.618], [1.693, 7.885, 16.634], [3.564, 2.773, 23.954], [8.817, 6.735, 24.338], [0.068, 9.495, 22.568], [1.818, 3.921, 24.391], [1.61, 2.728, 19.748], [5.315, 1.48, 24.324], [3.924, 5.803, 18.464], [1.818, 10.61, 22.848], [0.06, 1.525, 22.368], [5.32, 10.611, 22.851], [3.564, 1.52, 22.368], [8.786, 0.235, 20.724], [8.819, 10.615, 22.854], [8.819, 9.178, 24.386], [5.704, 7.992, 19.758], [3.569, 9.493, 22.562], [7.068, 1.524, 22.372], [3.569, 8.027, 23.958], [0.157, 1.523, 20.26], [7.189, 1.436, 20.208], [0.065, 2.773, 23.958], [8.735, 4.185, 18.852], [5.312, 3.922, 24.381], [-0.001, 6.835, 20.201], [5.034, 9.682, 18.894], [7.09, 6.698, 20.289], [7.07, 8.027, 23.959], [9.33, 3.331, 17.198], [5.316, 5.361, 22.857], [1.816, 5.362, 22.864], [3.695, 6.788, 20.143], [3.533, 0.59, 18.656], [0.068, 8.029, 23.963], [8.816, 1.482, 24.329], [5.155, 3.68, 16.764], [1.73, 0.324, 20.801], [-0.314, 6.026, 15.448], [8.818, 5.365, 22.865], [7.071, 6.773, 22.376], [-0.121, 7.185, 16.929], [-0.299, 0.538, 18.563], [6.986, 2.923, 18.844], [7.068, 4.247, 22.571], [7.072, 9.496, 22.566], [1.825, 6.049, 20.622], [1.818, 6.734, 24.334], [3.255, 8.615, 19.524], [1.814, 1.48, 24.319], [0.067, 4.248, 22.576], [5.321, 6.731, 24.329], [2.238, 9.413, 17.803], [4.512, 3.14, 19.812], [3.563, 4.244, 22.566], [7.066, 2.775, 23.958], [8.815, 3.924, 24.39], [3.291, 1.709, 20.247], [7.064, 10.468, 18.707], [0.064, 6.776, 22.38], [9.06, 4.263, 14.671], [3.889, 0.961, 15.064], [5.858, 9.488, 9.843], [6.932, 2.17, 16.457], [4.206, 6.856, 15.385], [0.463, 0.058, 13.624], [0.43, 8.403, 18.963], [4.219, 9.219, 17.131], [-0.326, 5.794, 18.467], [1.93, 3.938, 17.014], [-0.45, 1.158, 16.339], [1.632, 0.345, 16.583]]}, "run_times": ["melt and quench of 2 cells with the learned potential PET-MAD, 64 runs (156 atoms): 1,880 to 4,487 s each on 4 vCPUs (AMD EPYC, Intel Xeon).", "r²SCAN relaxation, 124 runs (156 atoms): 123 to 1,184 s each on 16 vCPUs (AMD EPYC, Intel Xeon).", "HSE06 single point, 4 runs (156 atoms): 455 to 1,571 s each on 16 vCPUs (AMD EPYC, Intel Xeon)."]}